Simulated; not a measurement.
{"formula": "CaSnS2", "space_group": "P2_1/m", "property": "relaxed structure and formation energy", "method": {"name": "r²SCAN+rVV10", "program": "dft", "known_error": "On layered crystals in our tests, it missed measured formation enthalpies by 0.08 eV per atom and volumes by 1.9% on average. Its competing phases and elements may have used any of our builds. Put on one zero, their energies agreed within 0.13 meV per atom in nine of ten, but about one magnetic run in fifty ended in another state."}, "notes": ["A learned potential took the relaxation's first steps, and DFT finished it. No distortion of lower symmetry was looked for, except any that an order of spins or orbitals brings, so the crystal may be unstable against one.", "The values with spin–orbit coupling rest on a further run, with no atom moved. All the others leave it out.", "The hull is built from a list of measured and predicted phases of these elements, in the same method. Most of those were relaxed by a learned potential and then loosely by DFT, which in a few left the potential's cell as it was.", "A label such as S1 counts that element's sites, in the structure's order.", "The formation energy is relative to fcc Ca, grey Sn and orthorhombic S₈."], "caution": "Some of these results are doubtful; see the notes after them.", "structure": {"cell": {"a": 4.143, "b": 4.018, "c": 11.428, "beta": 95.87}, "sites": [["Ca", "2e", 0.2125, 0.25, 0.3777], ["Sn", "2e", 0.3073, 0.25, 0.8788], ["S", "2e", 0.1053, 0.25, 0.1388], ["S", "2e", 0.2886, 0.25, 0.6279]], "relaxed_in": "r²SCAN+rVV10", "before_relaxation": {"source": "a calculated one from the Open Quantum Materials Database", "space_group": "P2_1/m", "cell": {"a": 4.141, "b": 4.062, "c": 11.561, "beta": 95.1}, "sites": [["Ca", "2e", 0.211, 0.25, 0.3774], ["Sn", "2e", 0.3112, 0.25, 0.8747], ["S", "2e", 0.1141, 0.25, 0.1396], ["S", "2e", 0.2891, 0.25, 0.626]]}}, "values": {"formation_energy_eV_per_atom": -1.453, "energy_above_hull_meV_per_atom": 51, "cohesive_energy_eV_per_atom": 4.41, "band_gap_eV": 0.62, "gap_is_direct": false, "least_direct_gap_eV": 0.63, "density_g_per_cm3": 3.91, "volume_Å3_per_atom": 23.66, "magnetic_order": "none", "formation_energy_with_spin_orbit_eV_per_atom": -1.447, "band_gap_with_spin_orbit_eV": 0.59, "least_direct_gap_with_spin_orbit_eV": 0.6, "dimensions_of_bonding": 2, "is_polar": false, "nearest_neighbours_Å": {"Sn–S": 2.63, "Ca–S": 2.72}, "neighbours": {"Ca": "6 S (1 at 2.72, 1 at 2.84 and 4 at 2.89 Å) [CaS₆ octahedron]", "Sn": "6 S at 2.63 to 3.18 Å", "S1": "5 Sn (2 at 2.63, 1 at 3.17 and 2 at 3.18 Å) and 1 Ca at 2.72 Å", "S2": "5 Ca (1 at 2.84 and 4 at 2.89 Å) and 1 Sn at 2.86 Å"}, "shortest_distances_of_other_pairs_Å": {"Sn–Sn": 3.65, "Ca–Ca": 3.99, "Ca–Sn": 4.0}, "lowest_mixture_of_other_formulas": [{"formula": "CaS", "space_group": "Fm-3m", "share_of_atoms": 0.5, "formation_energy_eV_per_atom": -2.485, "structure_is_from": "the Materials Project"}, {"formula": "SnS", "space_group": "Pnma", "share_of_atoms": 0.5, "formation_energy_eV_per_atom": -0.522, "structure_is_from": "the Materials Project"}], "energy_above_that_mixture_meV_per_atom": 51}, "notes_on_the_results": {"notes": ["With a gap as narrow as this crystal's, r²SCAN+rVV10 can put the wrong valley lowest, as it does in Ge.", "Through its 6 S, Ca shares edges with 8 Ca and 4 Sn, and corners with 4 Ca (Ca–S–Ca 177°) and 2 Sn. Through its 6 S, Sn shares edges with 4 Ca and 8 Sn, and corners with 2 Ca and 4 Sn (Sn–S–Sn 167°).", "The strongest bonds, judged by their lengths, form layers, and the shortest contact between those is Sn–S at 3.17 Å.", "Another structure of this formula, one built by analogy with a form of BaSnS₂, in space group P2_1/c, lies 9 meV per atom below the crystal. That structure has a formation energy of −1.462 eV per atom and 23.8 Å³ per atom, and is listed with 16 atoms in its primitive cell. On its own mesh of k-points, that structure's gap is 1.2 eV in r²SCAN+rVV10.", "No moments survive from a start with parallel spins.", "The band gap is indirect, from the zone-boundary point k = (0.5, 0, −0.5) to the zone-boundary point k = (0.5, 0, 0). At their nearest, the two edges' k-points lie 0.28 Å⁻¹ apart. The least direct gap lies at the zone-boundary point k = (0.5, 0, 0). Here k is in the reciprocal axes of the conventional cell.", "At its size, the gap in r²SCAN+rVV10 is typically 20 to 40% too narrow, by our tests, and can be under half the real one."]}, "run_times": {"relaxation_and_ground_state": ["The learned potential PET-MAD, first guess at the structure, which DFT may not use (8 atoms): 8 s on 4 vCPUs (AMD EPYC).", "r²SCAN+rVV10 single point, 2 runs (8 atoms): 9 s (60 k-points) and 13 s (50 k-points, spin-polarised) on 4 vCPUs (AMD EPYC).", "r²SCAN+rVV10 relaxation (8 atoms, 50 k-points, 8 steps): 18 s on 4 vCPUs (AMD EPYC).", "r²SCAN+rVV10 relaxation (8 atoms, 196 k-points, 7 steps): 18 s on 16 vCPUs (AMD EPYC).", "r²SCAN+rVV10 single point with band energies (8 atoms, 120 k-points, bands at 200 k-points): 8 s on 16 vCPUs (AMD EPYC).", "r²SCAN+rVV10 single point with band energies (8 atoms, 120 k-points, bands at 21 k-points): 12 s on 4 vCPUs (AMD EPYC).", "r²SCAN+rVV10+SOC single point with band energies (8 atoms, 60 k-points, bands at 12 k-points): 10 s on 16 vCPUs (AMD EPYC).", "Together these used 14 vCPU-minutes."]}}